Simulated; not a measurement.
{"formula": "BaSrPtO3", "space_group": "C2/m", "property": "relaxed structure and formation energy", "method": {"name": "r²SCAN", "program": "dft", "known_error": "On oxides and halides in our tests, it missed measured formation enthalpies by 0.07 eV per atom and volumes by 1% on average. Its competing phases and elements may have used any of our builds. Put on one zero, their energies agreed within 0.13 meV per atom in nine of ten, but about one magnetic run in fifty ended in another state."}, "notes": ["A learned potential took the relaxation's first steps, and DFT finished it. No distortion of lower symmetry was looked for, except any that an order of spins or orbitals brings, so the crystal may be unstable against one.", "The values with spin–orbit coupling rest on a further run, with no atom moved. All the others leave it out.", "The hull is built from a list of measured and predicted phases of these elements, in the same method. Most of those were relaxed by a learned potential and then loosely by DFT, which in a few left the potential's cell as it was.", "In our tests the cohesive energies of 22 transition metals missed by 0.4 eV per atom on average, and a compound carries its elements' errors in proportion.", "A label such as O1 counts that element's sites, in the structure's order.", "The formation energy is relative to bcc Ba, fcc Sr (ferromagnetic in r²SCAN, unlike the real metal; the moments lower that metal by about 8 meV per Sr atom), fcc Pt and O₂ molecules.", "Our list of phases has no other structure of this formula, so none was compared."], "caution": "Some of these results are doubtful; see the notes after them.", "values": {"formation_energy_eV_per_atom": -2.227, "energy_above_hull_meV_per_atom": 6, "cohesive_energy_eV_per_atom": 5.23, "band_gap_eV": 0.88, "gap_is_direct": false, "least_direct_gap_eV": 1.28, "density_g_per_cm3": 7.88, "volume_Å3_per_atom": 16.45, "magnetic_order": "none", "formation_energy_with_spin_orbit_eV_per_atom": -2.225, "band_gap_with_spin_orbit_eV": 0.9, "least_direct_gap_with_spin_orbit_eV": 1.16, "dimensions_of_bonding": 3, "is_polar": false, "nearest_neighbours_Å": {"Pt–O": 2.02, "Sr–O": 2.5, "Ba–O": 2.58}, "neighbours": {"Ba": "7 O at 2.58 to 2.89 Å", "Sr": "7 O at 2.50 to 2.72 Å", "Pt": "4 O (2 at 2.02, 1 at 2.06 and 1 at 2.07 Å) [PtO₄ square]", "O1": "2 Pt at 2.02 Å (165° apart), 2 Sr at 2.50 and 2.51 Å and 2 Ba at 2.87 and 2.89 Å", "O2": "1 Pt at 2.07 Å, 3 Sr (1 at 2.51 and 2 at 2.69 Å) and 2 Ba at 2.80 Å", "O3": "1 Pt at 2.06 Å, 3 Ba (1 at 2.58 and 2 at 2.82 Å) and 2 Sr at 2.72 Å"}, "shortest_distances_of_other_pairs_Å": {"Sr–Pt": 3.33, "Ba–Pt": 3.34, "Pt–Pt": 3.72, "Ba–Sr": 3.74, "Ba–Ba": 3.77, "Sr–Sr": 3.81}, "lowest_mixture_of_other_formulas": [{"formula": "Ba2PtO3", "space_group": "Immm", "share_of_atoms": 0.5, "formation_energy_eV_per_atom": -2.184, "structure_is_by_analogy": true}, {"formula": "Sr4PtO6", "space_group": "R-3c", "share_of_atoms": 0.458, "formation_energy_eV_per_atom": -2.488, "structure_is_from": "the Materials Project"}, {"formula": "Pt", "share_of_atoms": 0.042}], "energy_above_that_mixture_meV_per_atom": 6}, "structure": {"cell": {"a": 13.577, "b": 4.006, "c": 7.556, "beta": 106.12}, "sites": [["Ba", "4i", 0.1444, 0, 0.0743], ["Sr", "4i", 0.148, 0, 0.5717], ["Pt", "4i", 0.4995, 0, 0.7456], ["O", "4i", 0.0007, 0, 0.712], ["O", "4i", 0.3406, 0, 0.6602], ["O", "4i", 0.3425, 0, 0.1814]], "relaxed_in": "r²SCAN", "before_relaxation": {"source": "a calculated one from the Alexandria database", "space_group": "C2/m", "cell": {"a": 13.743, "b": 4.037, "c": 7.685, "beta": 106.22}, "sites": [["Ba", "4i", 0.1449, 0, 0.0746], ["Sr", "4i", 0.1479, 0, 0.5717], ["Pt", "4i", 0.4992, 0, 0.7479], ["O", "4i", 0.0007, 0, 0.7071], ["O", "4i", 0.3402, 0, 0.6607], ["O", "4i", 0.3426, 0, 0.1803]]}}, "notes_on_the_results": {"notes": ["Through its 7 O, Ba shares faces with 2 Sr, edges with 5 Ba, 2 Sr and 4 Pt, and corners with 6 Sr and 1 Pt. Through its 7 O, Sr shares faces with 2 Ba, edges with 2 Ba, 5 Sr and 4 Pt, and corners with 6 Ba and 1 Pt. Through its 4 O, Pt shares edges with 4 Ba and 4 Sr, and corners with 1 Ba, 1 Sr and 2 Pt (Pt–O–Pt 165°).", "No moments survive from a start with parallel spins.", "The band gap is indirect, from the zone-boundary point k = (0.5, 0.5, 0) to the zone-boundary point k = (1, 0, 0). The least direct gap lies at the zone-boundary point k = (0.5, 0.5, 0). Here k is in the reciprocal axes of the conventional cell.", "In our tests on compounds of Rh, Ir, Pd, Pt or Au with oxygen or a halogen, so narrow a gap in r²SCAN was typically 45 to 65% narrower than HSE06's, which may itself be too wide."]}, "run_times": {"relaxation_and_ground_state": ["The learned potential PET-MAD, first guess at the structure, which DFT may not use (12 atoms): 11 s on 4 vCPUs (Intel Xeon).", "r²SCAN single point, 3 runs (12 atoms): from 8 s (72 k-points) to 22 s (200 k-points) on 4 vCPUs (AMD EPYC), summing to 44 s.", "r²SCAN single point (12 atoms, 288 k-points): 11 s on 16 vCPUs (AMD EPYC).", "r²SCAN relaxation (12 atoms, 108 k-points, 6 steps): 14 s on 16 vCPUs (AMD EPYC).", "r²SCAN single point with band energies (12 atoms, 120 k-points, bands at 181 k-points): 13 s on 16 vCPUs (AMD EPYC).", "r²SCAN single point with band energies (12 atoms, 120 k-points, bands at 21 k-points): 31 s on 4 vCPUs (AMD EPYC).", "r²SCAN+SOC single point with band energies (12 atoms, 72 k-points, bands at 12 k-points): 10 s on 16 vCPUs (AMD EPYC).", "Together these used 19 vCPU-minutes."]}}